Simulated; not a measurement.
{"formula": "La6Au5Ge", "space_group": "Immm", "property": "orbital make-up of the electronic states", "method": {"name": "r²SCAN, with Löwdin's projections of the states", "program": "our DFT code", "known_error": "In our tests on 61 crystals, our DFT code and VASP agreed within 0.05 eV on a centre and 1 point on a share nine times in ten, but another choice of orbitals often changes a share by 10 to 60% of itself, and typically moves a centre by 0.1 eV, or by 0.3 for an early metal's d and 0.7 for a metal's p."}, "notes": ["Our DFT code projects the states on free atoms' orbitals, made orthogonal by Löwdin's method, and our own script averages over energy, so counts and shares are approximate.", "A shell's centre is the mean energy of the middle 80% of its filled states, over all its element's atoms, and its marks are the means around their 10% and 90% points. Its count includes its share of the bonds, so a formally empty shell has one too.", "Energies are from the Fermi level, and states are counted down to −12 eV, or −17 for La 5d, Ge 4s and Ge 4p. A shell may have gaps between its marks, so its centre is a mean and needn't be a level. Weight in a distant band can pull a mark far out, and the centre too.", "Densities of states are of both spins, and are converged to about 5%, except beside narrow peaks and in dips. Those at the Fermi level are averaged over about 0.1 eV, so beside a steep edge they take in its tail.", "The rest of the states lies in shells that aren't named, such as most elements' outer s, or in no orbital, as between the atoms. Most metals' empty p shells aren't projected on, so their neighbours' counts and shares take in part of that weight.", "The d shell of La is wide enough to take in part of the neighbours' states, so its weight in the filled states and at the Fermi level can be too high.", "The f shell of La is empty in the free atom, so its count is mixed in from other states, and its weight in the filled states and at the Fermi level depends much on the projection.", "These states are calculated without spin–orbit coupling, which would split Au 5d."], "values": {"filled_shells": {"La 5d": {"electrons_per_atom": 2.2, "centre_eV": -2.43, "lower_mark_eV": -5.4, "upper_mark_eV": -0.3}, "La 4f": {"electrons_per_atom": 0.2, "centre_eV": -1.93, "lower_mark_eV": -5.0, "upper_mark_eV": -0.2}, "Au 5d": {"electrons_per_atom": 9.6, "centre_eV": -4.87, "lower_mark_eV": -5.3, "upper_mark_eV": -4.2}, "Ge 4s": {"electrons_per_atom": 1.4, "centre_eV": -8.19, "lower_mark_eV": -8.3, "upper_mark_eV": -6.5}, "Ge 4p": {"electrons_per_atom": 3.0, "centre_eV": -1.76, "lower_mark_eV": -3.4, "upper_mark_eV": -0.8}}, "states_at_the_fermi_level_per_eV_per_atom": 0.73, "mean_states_per_eV_per_atom_in_ranges_from_the_fermi_level": {"−1.5 to 0 eV": 0.57, "−0.3 to 0 eV": 0.61, "0 to 0.3 eV": 1.09, "0 to 1.5 eV": 1.33}, "shares_at_the_fermi_level_percent": {"La 5d": 69, "La 4f": 7, "Au 5d": 5, "Ge 4p": 3, "the rest": 16}, "states_at_the_fermi_level_per_eV_per_atom_of_its_element": {"La 5d": 1.01, "La 4f": 0.11, "Au 5d": 0.08, "Ge 4s": 0.025, "Ge 4p": 0.3}}, "structure": {"cell": {"a": 5.264, "b": 7.549, "c": 16.198}, "sites": [["La", "4g", 0, 0.2557, 0], ["La", "8l", 0, 0.2459, 0.3365], ["Au", "2b", 0, 0.5, 0.5], ["Au", "4i", 0, 0, 0.1672], ["Au", "4j", 0.5, 0, 0.3195], ["Ge", "2c", 0.5, 0.5, 0]], "relaxed_in": "r²SCAN", "starting_structure": "a calculated one from the Alexandria database"}, "ground_state": {"method": "r²SCAN", "program": "our DFT code", "energy_above_hull_meV_per_atom": 75, "magnetic_order": "none"}, "notes_on_the_results": {"notes": ["Within 1.5 eV of the Fermi level the density of states, per eV and atom and averaged over about 0.1 eV, is highest (2.65) at the upper end of that range. Within 1.5 eV of the Fermi level it is lowest (0.34) at −1.15 eV."]}, "run_times": {"this_property": ["Our DFT code, r²SCAN single point with density of states (12 atoms, 7×7×7 k-mesh, 13×13×13 k-mesh for the density of states): 2.9 min on 16 vCPUs (Intel Xeon)."]}}